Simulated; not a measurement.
{"formula": "ScFeGa", "space_group": "Imma", "property": "plasma frequency and Fermi velocity", "method": {"name": "r²SCAN", "program": "The DFT code and BoltzTraP2 26.3.1", "known_error": "In our tests on 28 metals, its plasma frequencies missed the measured ones by 13% in the median and were mostly too high, most of all in the magnets Fe and FeSn, at 1.7 and 2.6 times the measured."}, "notes": ["BoltzTraP2 interpolated the bands from 865 irreducible k-points. The sums over the Fermi surface are at 300 K, without spin–orbit coupling. The plasma frequency is Drude's, unscreened. All electrons are taken to have one mean free path λ, which isn't calculated. Correlations that make electrons heavier are left out.", "These are the figures of the magnetic order that is given, and can change much with that order.", "The remaining notes are on the crystal's structure and ground state.", "r²SCAN puts the magnetic metals Cr, Fe and Co too low in energy beside many of their compounds, so one that has been made can seem unstable, most of all where that element is among its competing phases.", "r²SCAN can give a metal moments that are too large, or that the real one lacks, and can choose the wrong order."], "values": {"plasma_frequency_eV": 3.76, "rms_fermi_velocity_1e5_m_per_s": 3.66, "resistivity_times_mean_free_path_1e-16_ohm_m2": 15.7, "lowest_plasma_frequency_eV": 3.04, "highest_plasma_frequency_eV": 4.22, "resistivity_times_mean_free_path_along_best_axis_1e-16_ohm_m2": 13.5, "resistivity_times_mean_free_path_along_worst_axis_1e-16_ohm_m2": 20.3, "spin_polarisation_of_current_percent": 59}, "structure": {"cell": {"a": 5.059, "b": 5.204, "c": 7.193}, "sites": [["Sc", "4e", 0, 0.25, 0.6164], ["Fe", "4c", 0.25, 0.25, 0.25], ["Ga", "4a", 0, 0, 0]], "relaxed_in": "r²SCAN", "starting_structure": "a calculated one from the Alexandria database"}, "ground_state": {"method": "r²SCAN", "program": "dft", "energy_above_hull_meV_per_atom": 35, "magnetic_order": "ferromagnetic"}, "notes_on_the_results": {"notes": ["The plasma frequency is 4.22 eV along b, 3.93 along c and 3.04 along a, with a root mean square of 3.76.", "The resistivity times λ is 13.5 × 10⁻¹⁶ Ω m² along b, 14.7 along c and 20.3 along a, with a harmonic mean of 15.7.", "The mean plasma frequency is 3.35 eV for the majority spin and 1.71 eV for the minority spin, which add in squares. In these sums the two spins have 0.24 and 0.40 states per eV and atom, with root-mean-square velocities of 5.31 and 2.10 × 10⁵ m/s. With one relaxation time, the current's spin polarisation is 59%, in favour of the majority spin."]}, "run_times": {"this_property": ["r²SCAN single point with band energies, 5 runs (6 atoms, 1,024 k-points, spin-polarised): from 16 s (bands at 125 k-points) to 27 s (bands at 865 k-points) on 16 vCPUs (AMD EPYC), summing to 1.9 min.", "BoltzTraP2, band interpolation and Boltzmann transport, 3 runs (6 atoms, 11 bands): from 18 s (343 irreducible k-points) to 20 s (865 irreducible k-points) on 4 vCPUs (Intel Xeon), summing to 57 s.", "Together these used 34 vCPU-minutes."]}}